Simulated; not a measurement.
{"material": "amorphous SiO₂/largely crystalline HfO₂ with an oxide layer of 75% Tb and 25% P", "family": "dipole layers between amorphous silica and largely crystalline hafnia", "design": {"dopant": "Tb", "codopant": "P", "share": 25}, "added_cations_1e14_per_cm2": {"P": 1.81, "Tb": 5.44}, "method": "Learned potentials made this structure. NEP89 quenched the two films, and PET-MAD relaxed them, and then, with every mass set to 25 u, melted the middle of the stack at 5000 K, held it at 3200 K for 4.5 ps, cooled it to 1400 K in 9 ps and then to 100 K, and relaxed it. r²SCAN in our DFT code at 500 eV (PAW, Γ point, dipole correction) then relaxed it for up to 12 steps, towards 0.12 eV/Å. Atoms tagged 0 stayed where the potentials put them, and those tagged 2 moved as one body. The undoped stacks' and crystalline oxides' values were calculated beforehand in our DFT code, with the same PAW files. A threshold shift is the vacuum step of a blank, which is the same stack with a layer of HfO₂, less this stack's. The learned potential is poor for open 4f shells, so it melted Y in place of Tb, and only the DFT relaxation tells the two apart. There Tb is trivalent, with its 4f electrons held in the core, so their levels are left out of the gap. In trials with P alone, no chain of bonds joined the silica to the hafnia in 3 of 16 cells. The shift of such a cell is that of two separate faces with the oxide between them, and not of a bonded gate stack.", "check_against_measurements": "This method missed its check: for six elements, differences between mean shifts were 0.32 V off, where 0.25 was allowed and predicting no change gives 0.44. That supports a large change's direction, and not its size. The other quantities are unchecked. No measured shift was compared for P. No measured shift was compared for Tb.", "limits": "There is no silicon channel, gate metal or fixed charge, and the layer was put at the interface by hand. The potentials have no explicit long-range electrostatics. PET-MAD's energies favour large dipoles more than r²SCAN's do, so it probably exaggerates differences between layers. The slab's free faces can set its gap. The melt's height is fixed by an assumed volume for each oxide, which the added thickness mostly repeats.", "note": "This is one small glass. Its step scatters from glass to glass by 0.6 to 1.2 V, depending on the layer, so only the mean of many is a prediction. A state's shares are as our DFT code divides it among the atoms, and another division would give other shares.", "caution": "Some of these results are doubtful; see the notes after them.", "zero_of_the_shifts": "The blank only adds HfO₂ to HfO₂, which should shift nothing, yet its vacuum step lies 0.26 ± 0.05 V from that of the stack with no layer, for an unknown cause. So the zero of these shifts is unsure by about that much, and those from the blank were mostly more negative than the measured ones.", "threshold_shift_of_all_cells_V": {"mean": -0.314, "standard_error": 0.079, "cells": 126, "mean_from_the_stack_with_no_layer": -0.048}, "r2SCAN": {"vacuum_step_hafnia_less_silica_eV": -1.268, "slab_gap_eV": 4.507, "highest_filled_state_shares": {"O": 0.95, "Si": 0.0, "Hf": 0.05, "Tb": 0.0, "P": 0.0}, "lowest_empty_state_shares": {"O": 0.4, "Si": 0.0, "Hf": 0.59, "Tb": 0.01, "P": 0.0}, "threshold_shift_V": -0.628, "largest_force_left_eV_per_angstrom": 0.114, "dopants": {"P": {"effective_coordination_number": 3.95, "oxygen_bond_angstrom": 1.541, "share_of_its_oxygens_on_Si": 0.12, "share_of_its_oxygens_on_Hf": 0.38}, "Tb": {"effective_coordination_number": 5.86, "oxygen_bond_angstrom": 2.284, "share_of_its_oxygens_on_Si": 0.22, "share_of_its_oxygens_on_Hf": 0.67}}, "Si_O_Si_bridges": 45, "oxygens_on_one_Si": 6, "O_O_bonds": 0}, "structure_from_the_learned_potentials": {"cell_angstrom": [10.5, 10.5, 30.0], "elements": "O O O O Si Si O Si Si Si Si O O Si O O O O Si O O O Si O O O Si Si O Si Si Si Si O O O O Si O O O Si O Si O O O O Si O O O O O O Si Si O Si O O O O O Si O O O O Si O O Hf O O O O O O O O O O O O O O Hf O Hf O Hf O O Hf O O O O O Hf Hf O Hf O O O O O Hf O Hf Hf Hf O Hf O Hf O Hf O O O O O O Hf Hf Hf O Hf O O O Hf Hf Hf O O O O Hf Hf O Tb O O O O O O Tb P Tb O O O O O O Tb O P O Tb Tb", "tags": "1110011010111111010010010010010001010111011110111000001101001110101001011121111211222112221122121211212122222221122212121212111222121121211211121111111111111111111111", "positions_angstrom": [[1.119, 3.82, 11.14], [8.802, 8.56, 16.02], [3.441, 4.287, 12.2], [1.158, 9.436, 7.566], [10.282, 9.322, 8.373], [7.188, 7.857, 12.131], [4.886, 0.041, 11.138], [3.871, 9.848, 6.881], [2.031, 3.493, 12.458], [7.702, 5.45, 6.832], [3.808, 0.215, 9.88], [3.948, 6.705, 11.056], [0.776, 6.352, 10.626], [6.299, 5.7, 13.782], [6.216, 9.031, 12.638], [9.763, 5.421, 12.558], [6.388, 6.367, 6.633], [2.118, 10.367, 13.783], [8.786, 3.986, 9.225], [4.925, 8.612, 6.711], [10.281, 4.53, 9.045], [4.45, 1.598, 9.202], [5.206, 7.167, 7.394], [0.154, 0.037, 12.11], [5.641, 7.363, 8.959], [8.546, 9.056, 5.793], [3.524, 5.895, 12.418], [4.771, 2.083, 7.689], [7.656, 3.997, 6.098], [1.008, 4.905, 9.952], [1.164, 9.407, 5.955], [3.706, 4.853, 8.289], [9.131, 0.048, 6.196], [4.91, 4.961, 9.449], [3.899, 6.18, 7.353], [8.449, 3.796, 10.78], [9.299, 10.493, 7.825], [8.607, 4.236, 12.354], [5.269, 0.17, 14.118], [4.797, 6.172, 13.369], [9.624, 7.906, 7.912], [10.034, 9.139, 11.519], [2.03, 6.34, 12.91], [7.718, 1.752, 13.775], [6.91, 1.214, 12.429], [0.422, 7.996, 5.547], [2.446, 10.475, 10.805], [8.462, 8.689, 11.597], [5.285, 6.392, 10.177], [3.931, 3.467, 7.457], [6.352, 2.299, 7.557], [4.395, 0.877, 6.646], [0.125, 0.099, 5.489], [2.744, 9.601, 5.696], [8.261, 0.433, 14.565], [1.744, 0.424, 12.239], [9.46, 7.758, 6.276], [0.175, 7.999, 12.478], [7.792, 2.586, 6.903], [8.871, 6.288, 6.056], [6.589, 6.741, 11.128], [7.112, 4.704, 12.786], [7.261, 7.093, 13.621], [8.246, 1.367, 5.914], [5.723, 0.094, 12.545], [8.867, 2.793, 8.114], [2.275, 1.918, 12.362], [2.251, 5.004, 8.988], [7.91, 5.144, 8.438], [0.541, 6.453, 12.221], [3.472, 9.816, 8.469], [10.415, 9.251, 9.962], [7.457, 4.046, 16.269], [0.706, 1.444, 15.283], [1.506, 9.49, 24.508], [6.287, 8.098, 19.77], [0.697, 7.668, 18.509], [8.002, 4.183, 19.211], [8.503, 6.113, 20.858], [6.748, 5.992, 24.511], [3.528, 9.463, 20.781], [3.343, 0.831, 18.691], [1.82, 7.74, 22.691], [9.563, 9.495, 24.458], [9.56, 6.0, 24.466], [0.564, 5.817, 16.639], [8.943, 5.254, 15.384], [5.601, 0.743, 24.08], [4.35, 4.25, 22.498], [8.192, 5.996, 22.989], [5.507, 2.773, 20.228], [4.458, 7.608, 20.408], [4.35, 0.743, 22.493], [7.076, 4.245, 22.695], [7.146, 6.18, 19.331], [7.075, 0.744, 22.695], [3.125, 6.118, 20.789], [4.306, 6.002, 24.456], [6.144, 5.138, 15.238], [8.511, 0.747, 18.669], [5.604, 4.244, 24.083], [4.352, 0.875, 20.381], [7.074, 7.744, 22.698], [4.243, 4.361, 20.382], [1.823, 0.743, 22.691], [9.602, 0.744, 22.505], [9.562, 2.494, 24.46], [6.749, 9.494, 24.511], [1.821, 4.246, 22.685], [2.938, 9.492, 22.975], [4.307, 9.495, 24.448], [9.884, 0.658, 20.317], [9.298, 6.803, 16.752], [0.358, 0.742, 24.086], [9.602, 4.246, 22.506], [5.6, 7.743, 24.084], [0.584, 9.482, 20.432], [0.358, 4.243, 24.087], [9.007, 2.691, 16.407], [0.356, 7.741, 24.089], [8.62, 7.734, 18.719], [1.504, 5.989, 24.509], [7.638, 5.842, 17.384], [1.505, 2.496, 24.502], [5.175, 7.794, 16.314], [1.354, 3.88, 13.824], [7.148, 2.31, 19.242], [2.941, 5.994, 22.978], [8.19, 9.494, 22.987], [4.308, 2.495, 24.447], [9.75, 4.172, 20.326], [6.749, 2.494, 24.507], [6.146, 0.406, 19.682], [5.692, 5.752, 20.69], [8.192, 2.494, 22.986], [9.999, 7.742, 20.311], [2.94, 2.495, 22.973], [3.117, 2.518, 20.866], [8.4, 2.319, 20.87], [9.603, 7.741, 22.505], [0.442, 5.872, 20.262], [1.529, 5.749, 18.4], [7.335, 9.532, 18.854], [4.35, 7.742, 22.495], [1.918, 9.542, 18.512], [6.281, 2.801, 17.452], [3.826, 8.224, 18.456], [0.33, 4.052, 18.478], [1.591, 9.839, 16.208], [8.862, 2.876, 13.258], [6.621, 10.178, 16.978], [0.148, 3.895, 15.532], [1.929, 0.484, 15.246], [1.812, 2.454, 18.974], [3.154, 1.282, 15.68], [8.504, 9.515, 20.713], [3.001, 4.317, 18.797], [6.728, 2.539, 14.816], [0.368, 2.454, 20.582], [3.058, 6.431, 16.982], [6.8, 8.965, 15.136], [5.14, 6.195, 18.337], [4.338, 7.129, 17.39], [0.485, 0.734, 18.433], [5.316, 1.318, 16.064], [9.507, 0.561, 16.483]]}, "structure_after_r2SCAN": {"cell_angstrom": [10.5, 10.5, 30.0], "elements": "O O O O Si Si O Si Si Si Si O O Si O O O O Si O O O Si O O O Si Si O Si Si Si Si O O O O Si O O O Si O Si O O O O Si O O O O O O Si Si O Si O O O O O Si O O O O Si O O Hf O O O O O O O O O O O O O O Hf O Hf O Hf O O Hf O O O O O Hf Hf O Hf O O O O O Hf O Hf Hf Hf O Hf O Hf O Hf O O O O O O Hf Hf Hf O Hf O O O Hf Hf Hf O O O O Hf Hf O Tb O O O O O O Tb P Tb O O O O O O Tb O P O Tb Tb", "tags": "1110011010111111010010010010010001010111011110111000001101001110101001011121111211222112221122121211212122222221122212121212111222121121211211121111111111111111111111", "positions_angstrom": [[1.114, 3.883, 11.145], [8.863, 8.6, 15.847], [3.467, 4.286, 12.163], [1.158, 9.436, 7.566], [10.282, 9.322, 8.373], [7.213, 7.8, 12.053], [4.813, -0.031, 11.097], [3.871, 9.848, 6.881], [2.046, 3.514, 12.436], [7.702, 5.45, 6.832], [3.783, 0.222, 9.838], [3.954, 6.699, 11.017], [0.77, 6.402, 10.578], [6.295, 5.665, 13.722], [6.233, 8.988, 12.506], [9.756, 5.43, 12.479], [6.388, 6.367, 6.633], [2.259, 10.297, 13.563], [8.786, 3.986, 9.225], [4.925, 8.612, 6.711], [10.275, 4.541, 9.038], [4.45, 1.598, 9.202], [5.206, 7.167, 7.394], [0.14, 0.042, 12.08], [5.641, 7.363, 8.959], [8.546, 9.056, 5.793], [3.535, 5.894, 12.381], [4.771, 2.083, 7.689], [7.656, 3.997, 6.098], [0.998, 4.939, 9.935], [1.164, 9.407, 5.955], [3.706, 4.853, 8.289], [9.131, 0.048, 6.196], [4.921, 4.941, 9.429], [3.899, 6.18, 7.353], [8.438, 3.774, 10.757], [9.299, 10.493, 7.825], [8.617, 4.223, 12.322], [5.29, 0.1, 14.034], [4.811, 6.19, 13.321], [9.624, 7.906, 7.912], [10.044, 9.128, 11.506], [2.036, 6.336, 12.853], [7.722, 1.691, 13.614], [6.865, 1.181, 12.29], [0.422, 7.996, 5.547], [2.381, 10.537, 10.678], [8.485, 8.638, 11.535], [5.291, 6.366, 10.153], [3.931, 3.467, 7.457], [6.352, 2.299, 7.557], [4.395, 0.877, 6.646], [0.125, 0.099, 5.489], [2.744, 9.601, 5.696], [8.307, 0.347, 14.314], [1.73, 0.447, 12.121], [9.46, 7.758, 6.276], [0.178, 7.999, 12.485], [7.792, 2.586, 6.903], [8.871, 6.288, 6.056], [6.615, 6.67, 11.079], [7.115, 4.679, 12.726], [7.292, 7.052, 13.555], [8.246, 1.367, 5.914], [5.702, 0.049, 12.452], [8.867, 2.793, 8.114], [2.247, 1.937, 12.288], [2.251, 5.004, 8.988], [7.91, 5.144, 8.438], [0.542, 6.456, 12.177], [3.472, 9.816, 8.469], [10.438, 9.24, 9.956], [7.515, 3.9, 16.076], [0.756, 1.317, 14.964], [1.839, 9.334, 24.114], [6.614, 7.927, 19.414], [1.307, 7.542, 18.474], [8.321, 4.028, 18.742], [8.843, 5.925, 20.486], [7.081, 5.836, 24.116], [3.833, 9.334, 20.353], [3.855, 0.752, 18.209], [2.153, 7.584, 22.297], [9.896, 9.339, 24.064], [9.893, 5.843, 24.071], [0.595, 5.899, 16.46], [9.03, 5.032, 15.127], [5.934, 0.586, 23.685], [4.684, 4.093, 22.104], [8.526, 5.84, 22.594], [5.88, 2.598, 19.965], [4.755, 7.431, 19.996], [4.683, 0.586, 22.099], [7.409, 4.088, 22.301], [7.456, 6.028, 19.03], [7.408, 0.588, 22.3], [3.449, 5.941, 20.415], [4.639, 5.846, 24.062], [6.14, 5.007, 15.134], [8.818, 0.558, 18.324], [5.937, 4.088, 23.688], [4.733, 0.738, 20.009], [7.407, 7.588, 22.303], [4.584, 4.189, 19.981], [2.156, 0.586, 22.296], [9.936, 0.588, 22.11], [9.895, 2.338, 24.065], [7.082, 9.338, 24.116], [2.154, 4.09, 22.291], [3.271, 9.336, 22.58], [4.64, 9.339, 24.054], [10.214, 0.519, 19.95], [9.307, 6.709, 16.306], [0.691, 0.586, 23.691], [9.935, 4.09, 22.111], [5.933, 7.587, 23.689], [0.903, 9.395, 20.16], [0.692, 4.087, 23.692], [9.026, 2.498, 16.258], [0.689, 7.585, 23.695], [9.034, 7.546, 18.356], [1.838, 5.833, 24.115], [7.704, 5.811, 17.054], [1.838, 2.34, 24.108], [5.43, 7.593, 15.977], [1.418, 3.895, 13.822], [7.468, 2.131, 18.875], [3.274, 5.838, 22.583], [8.524, 9.338, 22.593], [4.641, 2.339, 24.053], [10.047, 3.985, 19.924], [7.082, 2.338, 24.112], [6.543, 0.232, 19.44], [6.017, 5.587, 20.355], [8.526, 2.338, 22.591], [10.378, 7.596, 19.977], [3.273, 2.339, 22.578], [3.449, 2.352, 20.454], [8.73, 2.205, 20.476], [9.936, 7.585, 22.11], [0.738, 5.623, 19.879], [1.815, 5.622, 18.059], [7.659, 9.348, 18.51], [4.683, 7.586, 22.101], [2.28, 9.444, 18.271], [6.326, 2.759, 17.304], [4.151, 8.134, 18.062], [0.664, 3.846, 17.961], [1.718, 9.739, 15.952], [8.865, 2.816, 13.138], [6.692, 10.124, 16.804], [0.249, 3.74, 15.576], [2.008, 0.406, 15.012], [2.166, 2.303, 18.556], [3.152, 1.288, 15.482], [8.84, 9.327, 20.333], [3.306, 4.187, 18.422], [6.753, 2.434, 14.696], [0.706, 2.332, 20.186], [3.289, 6.305, 16.633], [6.84, 9.002, 14.909], [5.321, 6.065, 18.087], [4.577, 6.977, 17.06], [0.8, 0.596, 18.133], [5.28, 1.234, 16.051], [9.648, 0.358, 16.157]]}, "notes_on_the_results": {"known_limit": "Where our DFT code holds a lanthanide's 4f shell in the core, it uses pslibrary's PAW files with an added f projector. That projector was set by agreement with VASP, so a repeat in VASP isn't wholly independent. "}, "run_times": ["melt and quench of 2 cells with the learned potential PET-MAD, 64 runs (166 atoms): 2,420 to 5,360 s each on 4 vCPUs (AMD EPYC, Intel Xeon).", "r²SCAN relaxation in our DFT code, 128 runs (166 atoms): 146 to 1,028 s each on 16 vCPUs (AMD EPYC, Intel Xeon).", "HSE06 single point in our DFT code, 4 runs (166 atoms): 544 to 955 s each on 16 vCPUs (AMD EPYC, Intel Xeon)."]}